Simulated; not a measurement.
{"formula": "RbCl", "space_group": "Fm-3m", "property": "the optical frequencies, with the atoms that move in each", "method": {"name": "lattice dynamics at Γ, starting from the crystal as relaxed in r²SCANh", "program": "our DFT code", "run_in": "r²SCANh", "as_run": ["Our DFT code calculated the vibrations at Γ by perturbation theory in r²SCANh, for the relaxed crystal."], "in_general": "The harmonic frequencies at the zone centre of the primitive cell are calculated in the ground state's own method and magnetic order, for a metal or an insulator. They leave out the longitudinal shift, anharmonicity and the rest of the zone, so they can't show that a crystal is stable. Against 15 or more crystals' measurements, r²SCAN's and HSE06's highest frequency was typically 2 or 3% off, more if soft. Our DFT code gives the force constants, or VASP the forces on displaced atoms, from which our own scripts take them. The scripts impose the crystal's symmetry and the acoustic sum rule, and find the modes."}, "notes": ["Our DFT code calculated the vibrations at Γ by perturbation theory in r²SCANh, for the relaxed crystal."], "structure": {"cell": {"a": 6.612}, "sites": [["Rb", "4a", 0, 0, 0], ["Cl", "4b", 0.5, 0.5, 0.5]], "relaxed_in": "r²SCANh", "starting_structure": "a measured one from the Crystallography Open Database"}, "values": {"lowest_optical_vibration_at_Γ_in_cm⁻¹": 117, "highest_vibration_at_Γ_without_the_longitudinal_shift_in_cm⁻¹": 117}, "notes_on_the_results": {"notes": ["Optical vibrations at Γ in cm⁻¹: 117 (×3). Its kinetic energy is 71% Cl and 29% Rb. In a polar crystal these are the transverse frequencies.", "Each element's frequency in cm⁻¹, if one of its atoms moved in every primitive cell, all in step, with the other atoms held, as a root mean square over sites and directions: Rb 64 and Cl 99. The root mean square of all the frequencies at Γ, with the three acoustic ones as zero, is 83 cm⁻¹."]}, "run_times": {"this_calculation": ["Our DFT code, r²SCANh DFPT Γ-point phonons with their ground state (2 atoms, 5×5×5 k-mesh): 44 s on 16 vCPUs (Intel Xeon)."]}}